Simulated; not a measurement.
{"material": "amorphous In₇₅Si₁₉Sn₆ oxide", "nominal_atomic_percent": {"In": 28.57, "O": 61.9, "Si": 7.24, "Sn": 2.29}, "how_its_cells_were_made": "The learned potential PET-MAD-S 1.6 cooled 6 melts of about 98 atoms (starting temperature 3100 to 4100 K) at 68 to 90 K/ps, with its pressure corrected to DFT's, to 45% of their starting temperature, and then to 300 K in a few ps. VASP, in r²SCAN+rVV10 without spin, then relaxed each glass's atoms and volume at 0 K. Springs kept the hot anions from pairing. So fast a quench leaves more disorder than a real glass has, and the composition may really crystallise or unmix.", "cell": "Number 1 of 6. One cell's values scatter about the glass's.", "atoms_in_the_cell": {"In": 28, "O": 60, "Si": 7, "Sn": 2}, "structure": {"method": "A learned potential's quench, last relaxed in r²SCAN+rVV10 by our DFT code.", "cubic_cell_side_angstrom": 10.708, "positions_angstrom": {"In": [[3.11, 3.38, 8.62], [3.11, 4.6, 1.03], [6.6, 8.49, 5.17], [0.15, 3.72, 10.17], [3.44, 7.07, 3.2], [5.7, 9.04, 2.02], [1.26, 8.36, 5.29], [3.34, 0.92, 6.16], [10.46, 0.94, 5.04], [1.34, 4.98, 5.4], [7.21, 0.69, 3.53], [8.91, 5.83, 5.44], [6.35, 5.58, 3.1], [4.32, 3.26, 3.67], [8.39, 1.58, 9.43], [4.55, 7.33, 10.19], [1.44, 8.33, 1.33], [4.15, 5.9, 6.41], [2.99, 0.08, 2.84], [9.64, 9.15, 7.48], [6.79, 9.27, 9.68], [3.19, 0.12, 10.26], [10.38, 5.77, 2.57], [8.59, 3.36, 2.06], [9.35, 6.78, 10.3], [6.12, 3.29, 6.61], [10.41, 0.5, 1.71], [3.97, 8.96, 7.51]], "O": [[6.36, 7.89, 0.48], [9.71, 4.8, 0.82], [4.27, 5.23, 2.63], [8.37, 7.98, 4.1], [5.58, 7.43, 3.46], [1.7, 10.52, 1.04], [0.51, 7.66, 7.21], [1.25, 1.42, 6.58], [4.14, 1.93, 9.82], [9.08, 7.25, 1.67], [2.67, 6.59, 5.08], [4.09, 2.78, 6.89], [5.78, 9.99, 3.91], [2.14, 10.59, 8.49], [3.79, 1.35, 4.2], [7.95, 4.22, 6.66], [0.69, 7.65, 10.25], [2.2, 3.69, 3.98], [4.98, 7.74, 6.13], [4.57, 9.46, 9.5], [4.93, 5.21, 10.39], [1.1, 1.36, 3.28], [1.48, 3.21, 1.38], [6.78, 2.25, 2.23], [7.47, 5.67, 9.43], [6.97, 1.58, 7.86], [7.8, 6.92, 6.82], [1.66, 6.25, 2.05], [10.17, 0.34, 8.46], [10.36, 4.41, 6.34], [9.19, 1.23, 3.33], [3.25, 7.2, 8.5], [3.63, 8.04, 1.23], [9.44, 3.13, 8.59], [8.25, 5.0, 3.63], [7.58, 9.91, 6.58], [4.59, 0.11, 1.36], [6.02, 7.63, 8.54], [6.71, 3.18, 10.14], [5.7, 5.2, 7.63], [9.21, 1.97, 6.21], [6.56, 1.53, 5.38], [10.44, 3.68, 3.3], [4.18, 2.83, 1.64], [7.06, 4.91, 1.27], [8.71, 8.54, 9.24], [5.11, 10.68, 6.93], [0.02, 6.48, 4.55], [2.17, 4.79, 9.91], [6.97, 0.47, 10.49], [10.4, 5.52, 8.98], [2.37, 5.0, 7.26], [2.24, 8.88, 3.36], [2.75, 9.64, 5.98], [9.59, 1.99, 0.51], [7.83, 9.69, 2.12], [10.37, 9.25, 2.47], [5.37, 4.52, 4.95], [1.31, 2.27, 9.08], [10.35, 9.68, 5.58]], "Si": [[6.62, 0.52, 6.69], [1.15, 2.99, 2.94], [0.95, 0.95, 8.15], [8.87, 8.56, 2.64], [6.82, 6.34, 8.0], [6.51, 4.76, 10.48], [9.3, 3.35, 6.98]], "Sn": [[1.38, 6.49, 8.66], [5.58, 1.84, 0.57]]}}, "density": {"method": "The volume that VASP's r²SCAN+rVV10 gave after the learned potential's quench.", "known_error": "It was 4% from the measured density (root mean square) in 45 oxide glasses and dense films.", "g_per_cm3": 6.23}, "thermal_conductivity": {"method": "Calculated by the harmonic theory of Allen and Feldman, in r²SCAN+rVV10 without spin, by our plane-wave PAW DFT code. That relaxed the cell's atoms again at its volume, to 0.003 eV/Å, and found its force constants by perturbation theory, at 500 eV and Γ. They were interpolated to 4×4×4 wavevectors, with the long-ranged forces of the Born charges. A mode's diffusivity sums its couplings to the others by the heat flux, and we gave that sum's delta function a Gaussian's standard deviation of 1.1 meV, which is four spacings of the lower half of the modes. The modes have Bose–Einstein statistics, and the structure is frozen at every temperature. Anharmonicity, the long free paths of sound waves, any electrons' heat and a film's interfaces are left out.", "known_error": "It usually reads low, and it failed its check on films. For about 55 bulk oxide glasses at room temperature, it gave a median 0.8 of the measured value, and 0.65 to 1.1 for eight in ten. About a quarter of those were measured as diffusivities, which we multiplied by our own heat capacities. For 19 oxide and nitride films the median was 0.8 too, but that range was 0.5 to 1.6, and it predicted the changes between one laboratory's films no better than assuming none. In–Zn and In–Ga–Zn oxides read 0.45 to 0.75, and no oxide of Hf or Zr could be checked. Other temperatures are nearly unchecked, and the cold values can be much lower still, as Si₃N₄'s was at 100 K.", "at_300_k_w_per_m_k": 0.716, "along_x_y_and_z_at_300_k_w_per_m_k": [0.743, 0.706, 0.7], "by_temperature_w_per_m_k": {"100 K": 0.403, "150 K": 0.529, "200 K": 0.615, "250 K": 0.675, "300 K": 0.716, "400 K": 0.768, "500 K": 0.796, "600 K": 0.813}}, "dielectric_response": {"method": "Perturbation theory in r²SCAN+rVV10 by our DFT code, on a shifted 2×2×2 mesh, with the ions' part from the harmonic modes at Γ. One soft mode can dominate that part in a cell.", "known_error": "These weren't themselves checked against measurements. In 356 oxide cells both constants were a median 2% above those of a method in VASP, whose static constant erred by about 25% against measured oxides. That one was 1.6 to 1.8 times too high for five of nine films with much La or Zr, and only 0.4 to 0.6 of the four highest measured constants, those of Nb₂O₅, SrTa₂O₆, LaLuO₃ and a bismuth borate.", "electronic_dielectric_constant": 4.05, "static_dielectric_constant": 12.9, "mean_born_charges_e": {"In": 3.28, "O": -2.05, "Si": 3.3, "Sn": 4.08}}, "run_times": ["r²SCAN+rVV10 relaxation, perturbation theory with a field and Allen–Feldman sums in our DFT code (97 atoms): 568 s on 16 vCPUs (AMD EPYC)."]}